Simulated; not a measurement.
{"material": "amorphous SiO₂/largely crystalline HfO₂ with an oxide layer of 75% Dy and 25% Gd", "family": "dipole layers between amorphous silica and largely crystalline hafnia", "design": {"dopant": "Gd", "codopant": "Dy", "share": 75}, "added_cations_1e14_per_cm2": {"Dy": 5.44, "Gd": 1.81}, "method": "Learned potentials made this structure. NEP89 quenched the two films, and PET-MAD relaxed them, and then, with every mass set to 25 u, melted the middle of the stack at 5000 K, held it at 3200 K for 4.5 ps, cooled it to 1400 K in 9 ps and then to 100 K, and relaxed it. r²SCAN in VASP at 420 eV (PAW, Γ point, dipole correction) then relaxed it for up to 12 steps, towards 0.12 eV/Å. Atoms tagged 0 stayed where the potentials put them, and those tagged 2 moved as one body. A threshold shift is the vacuum step of a blank, which is the same stack with a layer of HfO₂, less this stack's. The learned potential is poor for open 4f shells, so it melted Y in place of Dy, and only the DFT relaxation tells the two apart. There Dy is trivalent, with its 4f electrons held in the core, so their levels are left out of the gap. The learned potential is poor for open 4f shells, so it melted Y in place of Gd, and only the DFT relaxation tells the two apart. There Gd is trivalent, with its 4f electrons held in the core, so their levels are left out of the gap. Our DFT code has no PAW file of Eu, Gd or Yb with 4f in the core, so VASP calculated these cells. The undoped ones are our DFT code's.", "check_against_measurements": "This method missed its check: for six elements, differences between mean shifts were 0.32 V off, where 0.25 was allowed and predicting no change gives 0.44. That supports a large change's direction, and not its size. The other quantities are unchecked. Measured with Dy alone, in other stacks: about −0.25 V from a 1 nm cap, of which an unknown share reached the interface (Van Elshocht et al., Journal of Vacuum Science and Technology B 27, 209, 2009). Measured with Gd alone, in other stacks: about −0.35 V from a cap of unknown dose, though +0.11 V without the gate's silicon overlayer (Caraveo-Frescas et al., Applied Physics Letters, 2012).", "limits": "There is no silicon channel, gate metal or fixed charge, and the layer was put at the interface by hand. The potentials have no explicit long-range electrostatics. PET-MAD's energies favour large dipoles more than r²SCAN's do, so it probably exaggerates differences between layers. The slab's free faces can set its gap. The melt's height is fixed by an assumed volume for each oxide, which the added thickness mostly repeats.", "note": "This is one small glass. Its step scatters from glass to glass by 0.6 to 1.2 V, depending on the layer, so only the mean of many is a prediction. A state's shares are of its weight inside VASP's PAW spheres, and another division would give other shares.", "caution": "Some of these results are doubtful; see the notes after them.", "zero_of_the_shifts": "The blank only adds HfO₂ to HfO₂, which should shift nothing, yet its vacuum step lies 0.26 ± 0.05 V from that of the stack with no layer, for an unknown cause. So the zero of these shifts is unsure by about that much, and those from the blank were mostly more negative than the measured ones.", "threshold_shift_of_all_cells_V": {"mean": -0.451, "standard_error": 0.075, "cells": 128, "mean_from_the_stack_with_no_layer": -0.186}, "r2SCAN": {"vacuum_step_hafnia_less_silica_eV": -1.993, "slab_gap_eV": 3.876, "highest_filled_state_shares": {"O": 0.91, "Si": 0.0, "Hf": 0.0, "Dy": 0.03, "Gd": 0.06}, "lowest_empty_state_shares": {"O": 0.16, "Si": 0.0, "Hf": 0.82, "Dy": 0.02, "Gd": 0.0}, "threshold_shift_V": 0.903, "largest_force_left_eV_per_angstrom": 0.113, "dopants": {"Dy": {"effective_coordination_number": 5.18, "oxygen_bond_angstrom": 2.262, "share_of_its_oxygens_on_Si": 0.62, "share_of_its_oxygens_on_Hf": 0.42}, "Gd": {"effective_coordination_number": 4.9, "oxygen_bond_angstrom": 2.282, "share_of_its_oxygens_on_Si": 0.8, "share_of_its_oxygens_on_Hf": 0.2}}, "Si_O_Si_bridges": 36, "oxygens_on_one_Si": 24, "O_O_bonds": 0}, "structure_from_the_learned_potentials": {"cell_angstrom": [10.5, 10.5, 30.0], "elements": "O O O Si O O Si Si O O O O O O Si O O Si Si O O O Si O O Si Si Si Si O O O Si Si O O O O O O O O O Si O Si O O O O O O Si Si Si O Si O Si O Si O O Si O Si Si O O O O O O O Hf Hf O O O Hf O O O Hf O Hf Hf O O O O Hf O Hf O O Hf O Hf O Hf O O Hf O Hf O O O O O O Hf O O O O Hf Hf Hf O O O O O Hf O Hf O O O Hf Hf Hf O O Hf O Hf O O O O O O O Dy O Dy O O O O Gd Dy Gd Dy Dy O Dy O O O O", "tags": "01010100010011000111100111110000001010000111001100110011100000001111001121211112211112222111111121111222212212222111221122211112121121122122112111111111111111111111", "positions_angstrom": [[1.491, 1.993, 9.121], [3.93, 6.463, 13.672], [9.067, 2.102, 5.616], [6.858, 3.498, 19.418], [9.126, 8.83, 7.773], [3.251, 8.097, 15.673], [10.117, 4.784, 8.497], [3.852, 3.66, 6.785], [1.049, 8.034, 7.84], [7.465, 7.868, 11.294], [8.272, 7.332, 5.773], [5.706, 0.946, 8.342], [7.396, 2.032, 10.149], [0.294, 10.165, 9.272], [5.2, 6.271, 7.399], [8.322, 10.027, 5.578], [3.523, 3.583, 8.345], [0.731, 0.952, 10.119], [4.06, 8.012, 14.213], [0.516, 4.263, 12.423], [9.495, 8.885, 12.639], [2.605, 4.09, 5.872], [10.39, 8.672, 8.776], [1.563, 0.519, 11.475], [9.454, 6.33, 12.127], [8.456, 2.302, 11.331], [6.456, 9.108, 10.985], [9.772, 4.837, 11.595], [1.323, 4.971, 6.247], [8.034, 4.657, 5.969], [4.728, 7.453, 6.393], [4.507, 6.543, 8.846], [7.152, 0.854, 9.094], [3.943, 8.838, 6.689], [2.747, 7.31, 10.597], [4.949, 4.838, 6.695], [10.26, 4.926, 10.058], [9.481, 3.463, 7.793], [6.614, 1.457, 5.897], [8.233, 0.871, 7.875], [0.058, 4.29, 5.507], [7.253, 9.932, 9.839], [5.653, 8.28, 14.529], [3.84, 7.847, 9.55], [1.112, 4.947, 7.875], [1.286, 8.006, 6.227], [9.973, 1.786, 10.862], [3.858, 1.61, 10.258], [4.82, 10.1, 6.262], [6.773, 6.34, 7.66], [8.472, 3.902, 11.583], [9.941, 7.9, 10.131], [9.26, 3.594, 6.176], [5.319, 1.043, 6.752], [2.935, 2.779, 9.644], [4.945, 8.707, 10.481], [3.191, 2.046, 14.968], [9.29, 6.03, 7.858], [9.034, 8.709, 6.149], [0.013, 8.662, 5.499], [8.076, 6.075, 6.776], [2.578, 8.879, 5.839], [1.52, 6.485, 5.75], [8.101, 0.973, 6.252], [6.188, 10.055, 12.267], [0.364, 5.773, 15.318], [9.083, 7.785, 11.51], [9.643, 4.763, 15.424], [3.565, 8.89, 8.268], [4.25, 2.17, 6.356], [5.541, 1.256, 17.823], [8.15, 1.65, 12.736], [6.918, 5.336, 23.794], [8.477, 7.538, 16.946], [4.206, 5.573, 23.894], [5.669, 8.93, 19.544], [7.81, 2.39, 18.806], [5.462, 8.992, 17.523], [6.833, 4.694, 18.314], [4.323, 1.67, 23.934], [8.23, 0.221, 23.936], [5.379, 6.386, 16.798], [7.535, 4.153, 20.736], [9.28, 9.99, 20.159], [3.256, 5.13, 18.13], [6.988, 7.263, 23.108], [1.424, 3.529, 22.325], [5.285, 7.286, 24.327], [0.004, 3.453, 23.913], [5.71, 0.236, 20.573], [2.05, 0.903, 17.893], [1.308, 4.991, 18.873], [8.66, 1.931, 16.396], [3.045, 9.707, 17.047], [8.448, 0.988, 21.475], [3.167, 9.024, 13.265], [9.581, 9.044, 23.729], [0.529, 3.224, 18.014], [5.074, 5.863, 18.638], [9.734, 5.296, 18.966], [1.082, 1.675, 19.452], [8.047, 8.021, 24.501], [8.333, 6.146, 21.963], [9.196, 5.073, 23.488], [5.714, 1.92, 22.501], [4.481, 1.349, 19.533], [2.737, 2.08, 22.852], [4.917, 5.36, 22.079], [3.793, 9.85, 19.04], [2.352, 4.986, 23.331], [3.001, 10.462, 24.093], [8.506, 8.977, 22.019], [6.408, 3.842, 22.346], [3.206, 1.755, 13.34], [3.211, 9.251, 21.772], [1.694, 3.654, 20.281], [10.28, 6.733, 23.974], [4.196, 8.9, 23.563], [10.453, 7.935, 17.129], [6.651, 8.093, 16.273], [4.654, 3.62, 24.408], [5.514, 10.481, 24.054], [8.041, 3.26, 23.392], [9.884, 0.66, 18.632], [6.708, 7.091, 19.55], [8.562, 6.474, 19.992], [5.319, 3.226, 19.894], [9.408, 1.765, 23.271], [9.643, 8.059, 19.434], [0.229, 0.315, 23.881], [7.523, 9.964, 15.871], [7.422, 0.752, 17.535], [6.85, 0.08, 22.428], [2.415, 8.503, 20.013], [4.014, 3.355, 15.4], [2.9, 7.313, 23.789], [1.71, 0.184, 22.36], [1.654, 6.691, 20.514], [1.316, 6.791, 22.582], [5.821, 8.734, 22.161], [0.36, 1.808, 21.708], [0.087, 5.115, 21.978], [0.858, 8.76, 22.697], [2.767, 1.299, 20.516], [1.681, 5.435, 14.472], [4.209, 7.424, 19.622], [0.253, 1.211, 16.355], [0.874, 6.044, 16.949], [2.491, 5.594, 12.001], [2.707, 3.881, 10.826], [3.491, 0.592, 15.676], [0.899, 10.049, 20.441], [10.362, 0.489, 14.147], [3.887, 0.269, 11.864], [0.945, 2.136, 12.982], [0.917, 9.109, 13.964], [3.507, 5.406, 15.72], [8.08, 10.342, 13.708], [10.492, 7.37, 15.064], [8.931, 3.931, 17.271], [7.573, 9.809, 19.027], [1.582, 2.401, 15.134], [0.826, 9.557, 16.2], [1.767, 8.358, 18.141]]}, "structure_after_r2SCAN": {"cell_angstrom": [10.5, 10.5, 30.0], "elements": "O O O Si O O Si Si O O O O O O Si O O Si Si O O O Si O O Si Si Si Si O O O Si Si O O O O O O O O O Si O Si O O O O O O Si Si Si O Si O Si O Si O O Si O Si Si O O O O O O O Hf Hf O O O Hf O O O Hf O Hf Hf O O O O Hf O Hf O O Hf O Hf O Hf O O Hf O Hf O O O O O O Hf O O O O Hf Hf Hf O O O O O Hf O Hf O O O Hf Hf Hf O O Hf O Hf O O O O O O O Dy O Dy O O O O Gd Dy Gd Dy Dy O Dy O O O O", "tags": "01010100010011000111100111110000001010000111001100110011100000001111001121211112211112222111111121111222212212222111221122211112121121122122112111111111111111111111", "positions_angstrom": [[1.491, 1.993, 9.121], [3.861, 6.365, 13.454], [9.067, 2.102, 5.616], [6.72, 3.386, 19.083], [9.126, 8.83, 7.773], [3.143, 8.007, 15.43], [10.117, 4.784, 8.497], [3.852, 3.66, 6.785], [1.049, 8.034, 7.84], [7.405, 7.794, 11.198], [8.272, 7.332, 5.773], [5.706, 0.946, 8.342], [7.366, 2.044, 10.126], [0.273, 10.169, 9.26], [5.2, 6.271, 7.399], [8.322, 10.027, 5.578], [3.523, 3.583, 8.345], [0.7, 0.958, 10.097], [3.984, 7.91, 13.991], [0.423, 4.255, 12.38], [9.373, 8.945, 12.53], [2.605, 4.09, 5.872], [10.39, 8.672, 8.776], [1.542, 0.505, 11.437], [9.43, 6.364, 12.109], [8.425, 2.374, 11.287], [6.443, 9.079, 10.946], [9.717, 4.875, 11.55], [1.323, 4.971, 6.247], [8.034, 4.657, 5.969], [4.728, 7.453, 6.393], [4.507, 6.543, 8.846], [7.152, 0.854, 9.094], [3.943, 8.838, 6.689], [2.672, 7.316, 10.522], [4.949, 4.838, 6.695], [10.304, 4.981, 10.05], [9.481, 3.463, 7.793], [6.614, 1.457, 5.897], [8.233, 0.871, 7.875], [0.058, 4.29, 5.507], [7.251, 9.92, 9.818], [5.569, 8.158, 14.306], [3.819, 7.842, 9.529], [1.112, 4.947, 7.875], [1.286, 8.006, 6.227], [9.939, 1.81, 10.83], [3.878, 1.584, 10.168], [4.82, 10.1, 6.262], [6.773, 6.34, 7.66], [8.396, 3.989, 11.429], [9.926, 7.892, 10.114], [9.26, 3.594, 6.176], [5.319, 1.043, 6.752], [2.931, 2.757, 9.619], [4.924, 8.691, 10.468], [3.206, 1.998, 14.86], [9.29, 6.03, 7.858], [9.034, 8.709, 6.149], [0.013, 8.662, 5.499], [8.076, 6.075, 6.776], [2.578, 8.879, 5.839], [1.52, 6.485, 5.75], [8.101, 0.973, 6.252], [6.236, 10.048, 12.225], [0.283, 5.707, 15.067], [9.012, 7.788, 11.449], [9.567, 4.68, 15.103], [3.565, 8.89, 8.268], [4.25, 2.17, 6.356], [5.498, 1.084, 17.573], [8.074, 1.798, 12.709], [6.766, 5.21, 23.447], [8.37, 7.341, 16.691], [4.054, 5.447, 23.547], [5.526, 8.81, 19.252], [7.721, 2.315, 18.484], [5.366, 8.845, 17.259], [6.706, 4.607, 18.004], [4.171, 1.545, 23.586], [8.078, 0.096, 23.589], [5.248, 6.287, 16.571], [7.381, 4.051, 20.407], [9.146, 9.819, 19.86], [3.1, 5.04, 17.863], [6.836, 7.138, 22.761], [1.272, 3.403, 21.978], [5.133, 7.16, 23.98], [-0.148, 3.328, 23.566], [5.532, 0.121, 20.256], [1.946, 0.822, 17.64], [1.147, 4.865, 18.582], [8.553, 1.811, 16.065], [2.887, 9.583, 16.768], [8.31, 0.853, 21.151], [3.127, 8.948, 13.053], [9.429, 8.918, 23.382], [0.364, 3.095, 17.708], [4.926, 5.742, 18.396], [9.592, 5.142, 18.663], [0.924, 1.558, 19.163], [7.895, 7.896, 24.154], [8.181, 6.02, 21.616], [9.044, 4.947, 23.141], [5.561, 1.794, 22.154], [4.317, 1.209, 19.188], [2.585, 1.954, 22.505], [4.764, 5.234, 21.732], [3.645, 9.716, 18.727], [2.2, 4.86, 22.984], [2.849, 10.337, 23.746], [8.353, 8.851, 21.672], [6.256, 3.716, 21.999], [3.244, 1.785, 13.229], [3.056, 9.13, 21.441], [1.546, 3.509, 19.956], [10.128, 6.607, 23.627], [4.044, 8.774, 23.216], [10.324, 7.861, 16.845], [6.553, 7.964, 16.022], [4.502, 3.495, 24.061], [5.362, 10.355, 23.707], [7.889, 3.134, 23.045], [9.71, 0.51, 18.315], [6.548, 6.97, 19.271], [8.396, 6.316, 19.645], [5.184, 3.084, 19.559], [9.256, 1.639, 22.924], [9.502, 7.902, 19.145], [0.076, 0.19, 23.534], [7.47, 9.812, 15.707], [7.392, 0.638, 17.307], [6.698, -0.046, 22.081], [2.287, 8.368, 19.698], [4.075, 3.254, 15.342], [2.747, 7.188, 23.442], [1.558, 0.058, 22.013], [1.524, 6.55, 20.182], [1.164, 6.665, 22.235], [5.669, 8.609, 21.813], [0.213, 1.691, 21.372], [-0.064, 4.989, 21.636], [0.706, 8.634, 22.35], [2.61, 1.154, 20.206], [1.643, 5.378, 14.285], [4.062, 7.31, 19.337], [0.188, 1.186, 16.11], [0.704, 5.955, 16.716], [2.393, 5.592, 11.877], [2.652, 3.794, 10.851], [3.424, 0.494, 15.482], [0.748, 9.924, 20.118], [10.365, 0.559, 13.937], [3.936, 0.268, 11.798], [1.012, 2.201, 12.861], [0.88, 9.123, 13.688], [3.46, 5.284, 15.512], [8.09, 10.47, 13.644], [10.443, 7.312, 14.817], [8.791, 3.848, 16.92], [7.439, 9.675, 18.791], [1.609, 2.409, 15.012], [0.73, 9.507, 15.939], [1.612, 8.248, 17.853]]}, "notes_on_the_results": {"known_limit": "Where our DFT code holds a lanthanide's 4f shell in the core, it uses pslibrary's PAW files with an added f projector. That projector was set by agreement with VASP, so a repeat in VASP isn't wholly independent. "}, "run_times": ["melt and quench of 2 cells with the learned potential PET-MAD, 64 runs (164 atoms): 3,601 to 6,739 s each on 4 vCPUs (AMD EPYC).", "r²SCAN relaxation in VASP, 128 runs (164 atoms): 1,107 to 6,938 s each on 16 vCPUs (AMD EPYC, Intel Xeon).", "HSE06 single point in VASP, 4 runs (164 atoms): 1,391 to 2,169 s each on 16 vCPUs (AMD EPYC, Intel Xeon)."]}